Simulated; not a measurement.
{"formula": "Ca2Ti3O8", "space_group": "C2/m", "property": "point defect", "of": {"defect": "La on Ca's site"}, "method": {"name": "r²SCAN supercell at one k-point, searched from several starting structures in PBEsol, corrected for its size, and set against HSE06's band edges", "program": "VASP 6.6.1, with our DFT code for the band edges and the permittivity, and pydefect 0.10.1 for the correction", "known_error": "Twenty donors' levels were 0.15 eV from measured ones on average, but the seven deeper than 0.1 eV were 0.4 off and the worst 1.4; formation energies were 0.5 eV off for Schottky and Frenkel pairs, nearly all in halides, and a like calculation of neutral oxygen vacancies was 0.8 eV off."}, "notes": ["Charges from +1 to −1 were calculated, in a supercell of 78 atoms whose images lie 10.1 Å apart. There, at one mean-value k-point, away from Γ, VASP relaxed ten defect structures with PBEsol, and then, with r²SCAN, the best at each charge that the defect held. A relaxation stops, often at its first step in the second functional, once it is predicted to gain under 4 meV more in the first or 8 meV in the second, and that gain is counted. One that runs out of steps may have up to 50 meV left. The size correction (after Kumagai and Oba) uses a static permittivity of 11 to 65 by axis.", "Only the nearest neighbours are listed, so longer bonds may be left out. In such a compound of Ti, HSE06's gap may be too wide as well as too narrow, and the levels' depths err with it. The edges' error also passes into the formation energies of charged states, and of those with a shallow or localised carrier.", "The remaining notes are on the crystal's structure and ground state.", "In a wide-gap oxide of Ti, V, Nb, Ta, Mo or W, the gap in r²SCAN is typically 0 to 15% below the measured edge of absorption, by our tests."], "caution": "Some of these results are doubtful; see the notes after them.", "values": {"host_band_gap_eV": 4.42, "stable_charges": [1], "further_charges_may_be_stable": true, "transition_levels": [], "formation_energy_with_fermi_level_at_valence_band_top_eV": {"+1": -3.6}, "formation_energy_with_fermi_level_in_mid_gap_eV": -1.39, "growth_for_these_energies": {"favours_the_defect": "most", "chemical_potentials_from_elements_at_0_K_eV": {"La": -3.85, "Ca": -2.98}, "in_equilibrium_with": ["the phases into which the crystal would decompose, in its place", "solid CaTiO₃ from the Materials Project", "solid Ca₉LaTi₁₀O₃₀ from the Materials Project"]}}, "structure": {"cell": {"a": 11.134, "b": 6.07, "c": 5.05, "beta": 110.51}, "sites": [["Ca", "4i", 0.2747, 0, 0.8382], ["Ti", "2a", 0, 0, 0], ["Ti", "4h", 0, 0.2662, 0.5], ["O", "4i", 0.0994, 0, 0.4054], ["O", "4i", 0.3965, 0, 0.548], ["O", "8j", 0.1037, 0.2201, 0.8933]], "relaxed_in": "r²SCAN", "starting_structure": "a calculated one from the Materials Project"}, "ground_state": {"method": "r²SCAN", "program": "our DFT code", "energy_above_hull_meV_per_atom": 9, "magnetic_order": "none"}, "notes_on_the_results": {"notes": ["Aligned by the mean electrostatic potential, HSE06's valence-band top lies 0.67 eV below r²SCAN's, and its conduction-band bottom 0.53 eV above r²SCAN's, whose gap is 3.22 eV with the supercell's settings. Unless it is said below, a deep level stays put while those edges move, so its depth changes by that edge's shift.", "It isn't known whether the defect can turn negative.", "At a charge of +1, it has 6 O at 2.31 to 2.47 Å, where Ca had 6 O at 2.30 to 2.42 Å. At a charge of 0 the defect has the localised electron. It is shared by two Ti, which close from 2.84 to 2.70 Å and hold 50% and 34% of its orbital.", "These energies put the crystal 9 meV per atom above its competing phases of other formulas, which is within the functional's error, so it is taken as level with them, which narrows the chemical potentials' range or fixes them.", "The following capture's numbers are only for information, and aren't settled, since the energy of one of its two charges isn't. At a charge of 0 the defect can capture a hole from the valence-band top, which frees 3.78 eV. The atoms then move, by 1.2 amu^½ Å in mass-weighted distance, and give 0.88 eV to phonons, so the emission peaks at 2.90 eV. Of that relaxation, 0.36 eV is the correction for the cell's size, mostly for the ions' polarisation beyond it. The motion and its forces are only those within the cell. By the forces that set off that motion, the phonons' mean energy is 72 meV, and so the Huang–Rhys factor is 12. That makes the band 0.59 eV wide at half its height in the cold, and 0.63 eV at 300 K. The two states' parabolas cross 2.4 eV up, which is the classical barrier to capture without light. Any error in HSE06's gap passes into these energies.", "Where La has a partly filled d or f shell, its levels are less sure, since r²SCAN misplaces such a shell. At a charge of −1 the extra electrons spread widely from each of the search's usual starting structures that settled in PBEsol, whose conduction band lies too low. So four distorted starting structures were relaxed again at a k-point where that band lies 0.12 eV higher. None gave a settled structure with those electrons localised in the gap. A DX centre isn't ruled out.", "An electron traps itself beside it by 0.64 eV, and in the perfect crystal by 0.53 eV, so the defect hardly binds it, and the energy and levels at a charge of 0 aren't counted.", "These numbers aren't settled, and are only for information. With the Fermi level at the valence-band top, the formation energy came out at 0.18 eV at a charge of 0. A localised carrier's energy is from an orbital of the distorted cell without it, and moves with its band edge from r²SCAN to HSE06. Counted from the valence-band top, the runs put the level (+1/0) at 3.78 eV.", "O₂ is taken as no richer than at 1000 K and 1 bar, and all else is at 0 K. With the Fermi level less than 3.60 eV above the valence-band top its energy is below zero, so it would form until it had pushed the Fermi level back."]}, "run_times": {"this_property": ["Our DFT code, r²SCAN single point (13 atoms, 60 k-points): 7 s on 4 vCPUs (Intel Xeon 6975P-C).", "Our DFT code, HSE06 single point with band energies (13 atoms, 32 k-points, bands at 7 k-points): 51 s on 16 vCPUs (AMD EPYC).", "Our DFT code, r²SCAN single point with band energies (13 atoms, 135 k-points, bands at 4 k-points): 11 s on 4 vCPUs (AMD EPYC).", "Our DFT code, r²SCAN DFPT Γ-point phonons, permittivity and Born charges with their ground state (13 atoms, 60 k-points, further k-points of its own for the field's response): 38 s on 4 vCPUs (AMD EPYC 9R45).", "pydefect, finite-size charge corrections, 16 runs: 2 to 3 s each on 4 vCPUs (AMD EPYC), summing to 40 s.", "Its runs, timed or not, include those on the perfect crystal, and any on an element, but not those behind its hull of competing phases."]}}